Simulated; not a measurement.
{"material": "amorphous SrO on 4H-SiC", "family": "amorphous insulators on GaN and silicon carbide", "design": {"channel": "4H-SiC", "host": "Sr", "guest": null, "share": 0.1, "nitrogen": 0}, "what": "one cell of amorphous SrO", "formula": "Sr50O50", "method": "Quenched from the melt with the learned potential PET-MAD, which also gave the vibrations, and relaxed with its cell in r²SCAN (our DFT code). The gap with vibrations is from one snapshot, so its difference from the gap at rest is noisy. A gap is at Γ. It passes over one filled level for every 20 anions, and up to as many empty ones that are spread over fewer than ten atoms. Our DFT code is version 0.2.0, and VASP is version 6.6.1, in our patched build r10. PET-MAD gives forces in two ways, as the gradient of its energy and by a quicker direct prediction, which needn't agree with it. This cell was quenched with the gradient, and the glasses in the method's own check against measurements with the direct forces. The optical permittivity is from r²SCAN in VASP.", "check_against_measurements": {"summary": "Barriers for holes were compared with 18 photoemission values from three groups, mostly of simple oxides on GaN. A change of insulator within one group's values was 0.63 eV off, against 1.03 eV for predicting no change, but among the metal oxides alone it was hardly better than predicting no change. Barriers for electrons failed the same check (1.6 eV off, no better than no change), and oxynitrides, the interface's own dipole and the other properties are unchecked.", "properties": {"barrier for holes": {"bar": "missed, with an error in a change of 0.63 eV, where 0.5 was allowed and predicting no change gives 1.03", "least_change_taken_as_resolved": "0.65 eV"}}, "failed": {"barrier for electrons": "an error in a change of 1.63 eV, against a bar of 0.50 and 1.60 for predicting no change"}}, "known_limit": "Against 12 measured cases on GaN and SiC, ten of this method's conduction edges were within about 0.8 eV, as often high as low. MgO's was about 3 eV too low, and that of an oxide of Al and Ti 1.5 eV too high. So a change in the barrier for electrons between insulators was no better than predicting none.", "caveats": ["By our own rule, a cell is partly crystallised if its cations' strongest Bragg peak is over half a perfect crystal's. Glassy ones have 0.15 to 0.4 of it, and some lie between.", "The hybrid's gaps of these glasses can miss those of real films by about 2 eV either way. Silica's is 9.9 eV against a measured 8.9 (Afanas'ev and Stesmans, 2000), and MgO's barriers on GaN are 2.3 eV for holes and 0.1 for electrons, against a measured 1.2 and 2.8 (Supardan and colleagues, 2019)."], "quench_ps": 13.8, "partly_crystallised": false, "density_g_cm3": 4.28, "optical_permittivity_zz": 3.361, "gap_ev": {"r2scan": 2.454, "hse06": 3.387, "dielectric_dependent_pbe0": 4.502, "dielectric_dependent_pbe0_with_vibrations": 4.079}, "cations": {"Sr": {"anions_around": 4.86, "median_bond_angstrom": 2.484}}, "largest_force_left_ev_angstrom": 0.03, "structure_from_learned_potential": {"lattice_angstrom": [[12.642, 0.0, 0.0], [0.0, 12.642, 0.0], [0.0, 0.0, 12.642]], "sites_fractional": [["O", 0.3822, 0.0517, 0.1858], ["Sr", 0.1745, 0.4594, 0.2282], ["Sr", 0.5288, 0.4484, 0.2388], ["Sr", 0.368, 0.3967, 0.0481], ["Sr", 0.6176, 0.5771, 0.9613], ["O", 0.0723, 0.0794, 0.1113], ["Sr", 0.3316, 0.5829, 0.772], ["Sr", 0.3105, 0.9265, 0.3301], ["Sr", 0.852, 0.7779, 0.433], ["Sr", 0.5413, 0.3184, 0.4765], ["O", 0.5272, 0.7437, 0.0192], ["O", 0.0039, 0.5156, 0.1265], ["Sr", 0.7195, 0.7597, 0.1558], ["Sr", 0.3427, 0.6823, 0.0862], ["Sr", 0.4687, 0.1153, 0.8691], ["O", 0.8154, 0.6634, 0.2907], ["O", 0.9501, 0.9365, 0.3908], ["O", 0.442, 0.9592, 0.7392], ["Sr", 0.1546, 0.6315, 0.5208], ["O", 0.6572, 0.9445, 0.2147], ["Sr", 0.5749, 0.8961, 0.3766], ["Sr", 0.0956, 0.9006, 0.508], ["O", 0.1556, 0.5473, 0.6926], ["O", 0.7875, 0.6338, 0.0299], ["O", 0.4421, 0.798, 0.2676], ["Sr", 0.7294, 0.0476, 0.8317], ["O", 0.7006, 0.9123, 0.5215], ["Sr", 0.3854, 0.6394, 0.3655], ["O", 0.3612, 0.3848, 0.7463], ["Sr", 0.7336, 0.5304, 0.4478], ["O", 0.9404, 0.6035, 0.8289], ["Sr", 0.2482, 0.1327, 0.0756], ["Sr", 0.1132, 0.5622, 0.9683], ["O", 0.5372, 0.6184, 0.7838], ["Sr", 0.217, 0.29, 0.8199], ["O", 0.5487, 0.5312, 0.4029], ["O", 0.9356, 0.198, 0.4065], ["Sr", 0.5412, 0.1484, 0.1458], ["Sr", 0.3354, 0.2081, 0.3174], ["Sr", 0.8012, 0.8238, 0.6552], ["O", 0.6079, 0.0403, 0.9883], ["Sr", 0.7615, 0.2678, 0.6416], ["Sr", 0.0514, 0.1547, 0.5601], ["O", 0.8132, 0.4056, 0.3406], ["Sr", 0.6798, 0.2932, 0.995], ["O", 0.1463, 0.7303, 0.0842], ["Sr", 0.0031, 0.0471, 0.7934], ["O", 0.9888, 0.7581, 0.5736], ["O", 0.2621, 0.7672, 0.7443], ["Sr", 0.5448, 0.3676, 0.7729], ["O", 0.3608, 0.6166, 0.5586], ["O", 0.2535, 0.2987, 0.165], ["Sr", 0.5431, 0.8063, 0.8366], ["O", 0.1453, 0.4767, 0.4118], ["O", 0.7338, 0.6704, 0.5761], ["O", 0.8798, 0.4207, 0.5989], ["O", 0.3566, 0.5317, 0.2022], ["O", 0.726, 0.8548, 0.8189], ["O", 0.366, 0.2609, 0.495], ["Sr", 0.3064, 0.0984, 0.5652], ["O", 0.6098, 0.1799, 0.749], ["O", 0.1518, 0.016, 0.6551], ["O", 0.6488, 0.4478, 0.0987], ["Sr", 0.251, 0.9448, 0.8], ["O", 0.5295, 0.2687, 0.2883], ["Sr", 0.5026, 0.906, 0.1118], ["Sr", 0.2696, 0.4054, 0.5735], ["Sr", 0.0632, 0.902, 0.0383], ["Sr", 0.7539, 0.2387, 0.3149], ["O", 0.1914, 0.074, 0.4083], ["Sr", 0.9695, 0.2213, 0.0338], ["Sr", 0.9879, 0.6977, 0.1856], ["O", 0.4911, 0.2648, 0.9919], ["Sr", 0.8146, 0.5001, 0.185], ["O", 0.236, 0.7902, 0.4432], ["Sr", 0.0741, 0.7228, 0.7431], ["O", 0.7962, 0.2109, 0.1308], ["O", 0.2952, 0.5446, 0.9614], ["Sr", 0.8646, 0.7684, 0.9184], ["Sr", 0.8214, 0.0527, 0.482], ["O", 0.4306, 0.9736, 0.4791], ["Sr", 0.5458, 0.5928, 0.5946], ["O", 0.891, 0.845, 0.0957], ["Sr", 0.7885, 0.0202, 0.091], ["O", 0.7251, 0.422, 0.8602], ["O", 0.0461, 0.3653, 0.9103], ["Sr", 0.3602, 0.8106, 0.5927], ["O", 0.2679, 0.1176, 0.8895], ["Sr", 0.021, 0.4283, 0.725], ["O", 0.8795, 0.0955, 0.9297], ["O", 0.6349, 0.4236, 0.6141], ["O", 0.8799, 0.0918, 0.6583], ["Sr", 0.8819, 0.4812, 0.9529], ["Sr", 0.5707, 0.0426, 0.6016], ["Sr", 0.9712, 0.3837, 0.4377], ["O", 0.1326, 0.289, 0.6498], ["Sr", 0.7758, 0.5385, 0.7096], ["O", 0.0296, 0.8732, 0.8572], ["O", 0.675, 0.1784, 0.4937], ["Sr", 0.0344, 0.0783, 0.2974]]}, "structure_after_r2scan": {"lattice_angstrom": [[12.165, -0.104, -0.085], [-0.104, 12.649, 0.041], [-0.085, 0.041, 13.064]], "sites_fractional": [["O", 0.3792, 0.0499, 0.1881], ["Sr", 0.1716, 0.4559, 0.2353], ["Sr", 0.5259, 0.4471, 0.2551], ["Sr", 0.3844, 0.4033, 0.0606], ["Sr", 0.6087, 0.5791, 0.9606], ["O", 0.0725, 0.085, 0.1161], ["Sr", 0.3339, 0.5812, 0.7741], ["Sr", 0.3111, 0.9237, 0.3283], ["Sr", 0.8467, 0.7729, 0.4302], ["Sr", 0.5423, 0.3141, 0.4784], ["O", 0.5304, 0.7523, 0.0167], ["O", 0.0034, 0.5159, 0.1256], ["Sr", 0.7156, 0.7651, 0.1486], ["Sr", 0.3487, 0.685, 0.0938], ["Sr", 0.4658, 0.1095, 0.8665], ["O", 0.8142, 0.6677, 0.2813], ["O", 0.9474, 0.9338, 0.3889], ["O", 0.4438, 0.96, 0.7328], ["Sr", 0.1509, 0.6286, 0.5205], ["O", 0.6555, 0.9668, 0.2089], ["Sr", 0.5809, 0.908, 0.3683], ["Sr", 0.0974, 0.8991, 0.5028], ["O", 0.1527, 0.5485, 0.6892], ["O", 0.7866, 0.6338, 0.0344], ["O", 0.4496, 0.7993, 0.2629], ["Sr", 0.7345, 0.0475, 0.8326], ["O", 0.7053, 0.9054, 0.5156], ["Sr", 0.3847, 0.6437, 0.369], ["O", 0.36, 0.3879, 0.7428], ["Sr", 0.738, 0.518, 0.4639], ["O", 0.9357, 0.606, 0.8297], ["Sr", 0.2564, 0.1426, 0.0726], ["Sr", 0.1225, 0.5615, 0.9736], ["O", 0.5469, 0.6187, 0.7811], ["Sr", 0.2198, 0.29, 0.8253], ["O", 0.5458, 0.5226, 0.4154], ["O", 0.9393, 0.1958, 0.406], ["Sr", 0.5452, 0.1476, 0.1496], ["Sr", 0.3328, 0.2032, 0.3199], ["Sr", 0.8051, 0.819, 0.6517], ["O", 0.6087, 0.0424, 0.985], ["Sr", 0.7645, 0.2624, 0.6422], ["Sr", 0.0587, 0.1549, 0.5598], ["O", 0.8027, 0.4045, 0.3389], ["Sr", 0.6665, 0.2944, 0.9954], ["O", 0.1501, 0.7386, 0.0763], ["Sr", 0.0156, 0.0571, 0.7931], ["O", 0.989, 0.7568, 0.5721], ["O", 0.2713, 0.7632, 0.744], ["Sr", 0.5463, 0.3631, 0.7705], ["O", 0.3563, 0.6186, 0.5575], ["O", 0.2591, 0.3018, 0.1726], ["Sr", 0.5386, 0.8058, 0.8335], ["O", 0.1424, 0.4729, 0.4153], ["O", 0.7316, 0.6653, 0.577], ["O", 0.876, 0.4238, 0.5967], ["O", 0.353, 0.5377, 0.2125], ["O", 0.7265, 0.8571, 0.8099], ["O", 0.3594, 0.2591, 0.4947], ["Sr", 0.316, 0.0906, 0.5617], ["O", 0.6107, 0.1777, 0.7508], ["O", 0.1564, 0.0116, 0.6469], ["O", 0.6116, 0.446, 0.0938], ["Sr", 0.248, 0.9386, 0.7941], ["O", 0.5342, 0.2633, 0.2931], ["Sr", 0.4997, 0.9126, 0.1082], ["Sr", 0.2664, 0.4034, 0.5768], ["Sr", 0.0686, 0.9143, 0.0292], ["Sr", 0.751, 0.2324, 0.3133], ["O", 0.1951, 0.0678, 0.4084], ["Sr", 0.9753, 0.2289, 0.0349], ["Sr", 0.9848, 0.702, 0.1728], ["O", 0.4677, 0.2481, 0.995], ["Sr", 0.8053, 0.5003, 0.1862], ["O", 0.2379, 0.7863, 0.4391], ["Sr", 0.0742, 0.7208, 0.7404], ["O", 0.7906, 0.2216, 0.127], ["O", 0.3124, 0.547, 0.9648], ["Sr", 0.8635, 0.7713, 0.9157], ["Sr", 0.8269, 0.0509, 0.4851], ["O", 0.4361, 0.9674, 0.478], ["Sr", 0.5415, 0.5865, 0.5958], ["O", 0.8887, 0.8518, 0.0849], ["Sr", 0.7938, 0.0282, 0.0859], ["O", 0.7191, 0.4245, 0.8685], ["O", 0.0535, 0.3736, 0.9135], ["Sr", 0.3624, 0.8096, 0.5907], ["O", 0.2467, 0.1062, 0.8893], ["Sr", 0.0169, 0.4294, 0.7289], ["O", 0.8905, 0.1007, 0.9286], ["O", 0.6328, 0.4173, 0.6178], ["O", 0.8827, 0.0939, 0.6583], ["Sr", 0.8826, 0.485, 0.9561], ["Sr", 0.5793, 0.0322, 0.604], ["Sr", 0.9682, 0.381, 0.4403], ["O", 0.1265, 0.2873, 0.6617], ["Sr", 0.7674, 0.5409, 0.717], ["O", 0.0346, 0.8768, 0.8508], ["O", 0.6765, 0.1731, 0.497], ["Sr", 0.0355, 0.0765, 0.2969]]}, "run_times": ["r²SCAN and HSE06 on the channel's crystal in our DFT code (8 atoms): 8 s on 16 vCPUs (Intel Xeon).", "melt and quench of the insulator on the channel with PET-MAD, 10 runs (274 atoms): 671 to 1,560 s each on 16 vCPUs (AMD EPYC, Intel Xeon).", "r²SCAN relaxation of the stack in our DFT code, 10 runs (370 atoms): 240 to 787 s each on 16 vCPUs (AMD EPYC, Intel Xeon).", "melt, quench and vibrations of the glass with PET-MAD, on its energy's gradient, 6 runs (100 atoms): 2,763 to 3,463 s each on 4 vCPUs (AMD EPYC).", "r²SCAN relaxation of the glass in our DFT code, 6 runs (100 atoms): 162 to 831 s each on 16 vCPUs (AMD EPYC, Intel Xeon).", "levels of the glass in our DFT code, once with HSE06 and twice with dielectric-dependent PBE0, 6 runs (100 atoms): 266 to 469 s each on 16 vCPUs (AMD EPYC, Intel Xeon)."]}